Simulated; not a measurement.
{"formula": "Lu2Cu(SO4)2(TeO3)2", "space_group": "P-1", "property": "Bader charges", "method": {"name": "r²SCAN+U (U = 3 eV on Cu), with Bader's analysis of the density", "program": "our DFT code", "known_error": "In our tests on over 100 crystals, our DFT code's and VASP's mean charges of an element differed by 0.01 e in the median, and by about 0.3 e at most, in perchlorates, where our DFT code's match a calculation with all the electrons."}, "notes": ["Sites are numbered by element in the order of the structure's list, and are given only where an element's atoms differ by 0.05 e or more.", "A Bader charge is not an oxidation state: in a salt it's usually smaller, and in an alloy it also counts how the atoms share the space.", "Our own script averages the atoms' charges, and gives any maximum of the density on a bond between two like atoms of a non-metal or metalloid to those atoms.", "The values leave out spin–orbit coupling.", "The remaining notes are on the crystal's structure and ground state.", "In our tests on ten oxides and oxychlorides of divalent Cu, the gap in r²SCAN with a U missed measured ones by 0.4 eV on average, and was from 1.0 too narrow to 0.4 too wide.", "r²SCAN+U can choose the wrong magnetic order, or give one to a crystal that really has none."], "values": {"mean_charges_e": {"Lu": 2.32, "Cu": 1.28, "Te": 2.43, "S": 4.11, "O": -1.36}, "charges_of_unlike_sites_e": {"O1": -1.43, "O2": -1.25, "O3": -1.44, "O4": -1.44, "O5": -1.44, "O6": -1.29, "O7": -1.24}, "mean_basin_volumes_Å3": {"Lu": 11.8, "Cu": 9.0, "Te": 19.9, "S": 3.5, "O": 15.3}}, "structure": {"cell": {"a": 5.334, "b": 8.097, "c": 8.12, "alpha": 114.72, "beta": 105.91, "gamma": 96.86}, "sites": [["Lu", "2i", 0.3283, 0.2669, 0.4667], ["Cu", "1a", 0, 0, 0], ["Te", "2i", 0.3738, 0.7364, 0.8581], ["S", "2i", 0.0909, 0.7732, 0.2718], ["O", "2i", 0.0368, 0.251, 0.9239], ["O", "2i", 0.0579, 0.8055, 0.7716], ["O", "2i", 0.11, 0.3202, 0.6768], ["O", "2i", 0.1999, 0.9748, 0.4173], ["O", "2i", 0.3183, 0.684, 0.2803], ["O", "2i", 0.3723, 0.5769, 0.61], ["O", "2i", 0.3865, 0.0747, 0.1512]], "relaxed_in": "r²SCAN+U (U = 3 eV on Cu)", "starting_structure": "a measured one from the Crystallography Open Database"}, "ground_state": {"method": "r²SCAN+U", "program": "our DFT code", "energy_above_hull_meV_per_atom": 0, "magnetic_order": "antiferromagnetic"}, "run_times": {"this_property": ["Our DFT code, r²SCAN+U single point with Bader charges (42 atoms, 80 k-points, spin-polarised): 2.0 min on 16 vCPUs (AMD EPYC)."]}}